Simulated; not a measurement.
{"formula": "KTlBa2F8", "space_group": "P2/m", "property": "effective masses", "method": {"name": "r²SCAN without spin–orbit coupling or phonons, as the bare bands' conductivity masses, averaged over each edge's carriers at 300 K", "program": "The DFT code and BoltzTraP2 26.3.1", "known_error": "We have no test on bands as narrow as its holes', whose masses depend strongly on the functional, and whose real carriers often hop as small polarons, while in our tests the electrons' masses of 12 semiconductors were 8% off HSE06's."}, "notes": ["A carrier's mass is the harmonic mean over directions.", "The distance to the next band is the least at one k-point, among the states within 0.1 eV of the edge.", "Values are capped at 50 mₑ. A heavier mass is only rough, and the interpolation's noise can make it far too light.", "Coordinates of k are in the reciprocal axes of the conventional cell.", "The remaining notes are on the crystal's structure and ground state.", "The gap of a halide in r²SCAN is typically 25 to 35% too narrow, by our tests."], "structure": {"cell": {"a": 4.333, "b": 8.449, "c": 5.938, "beta": 94.72}, "sites": [["K", "1a", 0, 0, 0], ["Tl", "1b", 0, 0.5, 0], ["Ba", "2l", 0.5, 0.2494, 0.5], ["F", "2m", 0.4791, 0, 0.7386], ["F", "2n", 0.4466, 0.5, 0.2135], ["F", "4o", 0.0337, 0.2981, 0.7653]], "relaxed_in": "r²SCAN", "starting_structure": "a calculated one from the Alexandria database"}, "values": {"electron_mass_mₑ": 1.2, "electron_masses_by_direction_mₑ": {"at 9° from a": 0.85, "at 9° from the normal to the ab plane": 1.1, "along b": 2.7}, "electron_density_of_states_mass_mₑ": 1.2, "effective_density_of_conduction_states_at_300_K_per_cm3": 3.4e+19, "conduction_bottom_at": "Γ", "distance_to_the_next_conduction_band_eV": 3.72, "hole_mass_mₑ": 4.8, "hole_masses_by_direction_mₑ": {"along c": 1.7, "normal to the bc plane": "over 50", "along b": "over 50"}, "hole_density_of_states_mass_mₑ": 9.8, "effective_density_of_valence_states_at_300_K_per_cm3": 7.7e+20, "valence_top_at": "zone-boundary point k = (0, 0.5, 0)", "distance_to_the_next_valence_band_eV": 0.28}, "ground_state": {"method": "r²SCAN", "program": "dft", "energy_above_hull_meV_per_atom": 57, "magnetic_order": "none"}, "notes_on_the_results": {"notes": ["Holes, whose edge lies at the zone-boundary point k = (0, 0.5, 0): 1.66 mₑ along c, 110 normal to the bc plane and 140 along b, with a harmonic mean of 4.84. Their density-of-states mass, with all bands and valleys, is 9.77 mₑ. At the edge's own wavevector, the next band lies 0.49 eV lower. Among the states within 0.1 eV of the edge, that vertical distance falls to about 0.28 eV."]}, "run_times": {"this_property": ["r²SCAN single point with band energies, 5 runs (12 atoms, 48 k-points): from 6 s (bands at 278 k-points) to 16 s (bands at 320 k-points) on 16 vCPUs, summing to 52 s.", "BoltzTraP2, band interpolation and Boltzmann transport (12 atoms, 5 bands, 594 irreducible k-points): 5 s on 4 vCPUs (AMD EPYC).", "Together these used 14 vCPU-minutes."]}}